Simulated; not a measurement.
{"material": "ZrRu2", "space_group": "P6_3/mmc (194)", "method": "Plane-wave PAW DFT in our DFT code, on a perfect, fully ordered crystal, which may really be disordered, or stable only at another pressure or temperature. The main method, r²SCAN, relaxed it at 0 K within its space group, and searched its primitive cell for a lower electronic or magnetic state. Its Fermi surface is in r²SCAN, PBEsol, LAK (the meta-GGA of Lebeda, Aschebrock and Kümmel), HSE06 and r²SCAN with spin–orbit coupling, all from that structure and any moments, with no further search. Spin–orbit coupling is left out unless it's named. The interpolated bands were cut into sheets at a row of energies, for a thermal mean at 295 K, and Chambers's formula was summed over the electrons' semiclassical orbits on them, without magnetic breakdown. Except in any section on phonons, the scattering isn't calculated. Every state is assumed to have either the same mean free path λ or the same relaxation time, whose size then cancels from the weak-field Hall coefficient. In r²SCAN, PBEsol, LAK, HSE06 and r²SCAN with spin–orbit coupling the sheets are the program's coarser ones, since the run with the usual ones failed. The Hall tensors for assumed scattering in r²SCAN, PBEsol, LAK, HSE06 and r²SCAN with spin–orbit coupling, at 295 K, and any bands' parts of them, come instead from further runs, in which our own code summed the weak-field limit of Chambers's formula over the sheets' triangles, with no orbits. Those sheets were cut at the usual accuracy.", "definitions": "The Hall tensor R is that of E = (R B) × J, and is negative for electrons. Its mean is a third of its trace. The Hall density is 1/|eR|, from that mean, and counts the carriers only for a single round pocket. ρλ is the resistivity times an equal path, and its mean is that of the mean conductivity. The Hall mobility is the size of the mean R over the mean resistivity, so in an anisotropic metal it mixes directions. It's left out where the anisotropy is extreme, or puts it above the mobility for every choice of axes. The ballistic conductance is per area of the named plane. x lies along a, y in the plane of a and b, and z at right angles to both.", "tests": "Our tests, as shares of a Hall tensor's largest component (or of 0.5e-10 m³/C, if that is more), for assumed scattering: in the main method, finer meshes and sheets moved about 4,000 metals' tensors at 0 K by a median 0.3%, about one in 100 by over 10%, and the worst by 56%. Our own sum over the triangles stands in for the orbits where the usual sheets failed, where ρλ differs over tenfold between directions, or where the tensors at 0 and 295 K lie very far apart. In PBEsol, VASP with BoltzTraP2 repeated 131 cells of up to 8 atoms within a median 2.5% for equal paths and 5% for equal times, though a tenth were over about 20% off, and the worst 73%. The finer settings moved the mean transverse magnetoresistance at 100 T nm by a median 0.3% of itself and up to 20%, where it's over 0.001%. HSE06's k-mesh is twice as coarse as the others', and neither it nor the phonons' meshes were tested.", "lab_check": "Our Hall coefficients missed their lab check, which was fixed beforehand for equal paths. In 15 nonmagnetic compounds at room temperature, two of them silicides and none an aluminide, the main method's differed from the measured ones by a median 59%, with one sign wrong, and 5 of 14 elements' signs were wrong too. For equal times the compounds' differed by 57%, with no sign wrong. With the phonons' own scattering they differed by 39%, with no sign wrong, in the 14 that gave a value. Most of the measurements are of films or were read off figures, and three doubtful ones were left out. Other studies of three of our worst misses, which we looked for only afterwards, differ from those used by up to tenfold and lie nearer to ours, so these figures may overstate our errors up to twofold.", "series": ["Crystals in P6_3/mmc with 4 Zr and 2+6 X in the primitive cell: Hall coefficients"], "doubts": ["Some of these results are doubtful; see the notes after them."], "with_the_phonons'_scattering": "Its phonons weren't calculated, so its stability is unchecked too.", "Hall_coefficient_at_295_K_for_assumed_scattering_1e-10_m3_C": {"r²SCAN": {"equal_mean_free_paths": {"field along a": 1.42, "field along c": -1.57, "mean": 0.426}, "equal_relaxation_times": {"field along a": 0.215, "field along c": -2.25, "mean": -0.605}}, "PBEsol": {"equal_mean_free_paths": {"field along a": 1.52, "field along c": -1.48, "mean": 0.522}, "equal_relaxation_times": {"field along a": 0.497, "field along c": -2.12, "mean": -0.374}}, "LAK": {"equal_mean_free_paths": {"field along a": 1.39, "field along c": -1.76, "mean": 0.338}, "equal_relaxation_times": {"field along a": -0.067, "field along c": -2.65, "mean": -0.929}}, "HSE06": {"equal_mean_free_paths": {"field along a": 1.64, "field along c": -1.77, "mean": 0.502}, "equal_relaxation_times": {"field along a": -0.587, "field along c": -1.59, "mean": -0.92}}, "r²SCAN with spin–orbit coupling": {"equal_mean_free_paths": {"field along a": 1.01, "field along c": -2.66, "mean": -0.211}, "equal_relaxation_times": {"field along a": -0.226, "field along c": -4.18, "mean": -1.54}}}, "its_mean_for_equal_paths": {"sign": "The methods disagree on its sign.", "range_across_methods_1e-10_m3_C": 0.733, "as_percent_of_their_mean_size": 180.0, "equal_times_give_the_opposite_sign_in": ["r²SCAN", "PBEsol", "LAK", "HSE06"]}, "by_band_in_r²SCAN_for_equal_paths": {"about": "The bands near the Fermi level, upwards in energy, but for those with next to no part. Two that a screw axis sticks together on a face of the zone count as one.", "bands": [{"percent_of_the_conductivity": 0.5, "part_of_the_mean_Hall_coefficient_1e-10_m3_C": 0.152}, {"percent_of_the_conductivity": 51.6, "part_of_the_mean_Hall_coefficient_1e-10_m3_C": 4.62}, {"percent_of_the_conductivity": 47.9, "part_of_the_mean_Hall_coefficient_1e-10_m3_C": -4.34}]}, "magnetoresistance": {"about": "The rise of the resistivity in a field, in % and to no finer than 0.001, for equal paths. It depends only on the field times the path. A mean is over fields and currents along x, y and z. These values have no lab check.", "transverse_mean": {"r²SCAN": {"100 T nm": 4.1, "1000 T nm": 78.0}, "PBEsol": {"100 T nm": 4.3, "1000 T nm": 83.0}, "LAK": {"100 T nm": 3.8, "1000 T nm": 74.0}, "HSE06": {"100 T nm": 2.6, "1000 T nm": 64.0}, "r²SCAN with spin–orbit coupling": {"100 T nm": 3.0, "1000 T nm": 68.0}}, "longitudinal_mean": {"r²SCAN": {"100 T nm": 2.0, "1000 T nm": 26.0}, "PBEsol": {"100 T nm": 2.1, "1000 T nm": 27.0}, "LAK": {"100 T nm": 1.9, "1000 T nm": 25.0}, "HSE06": {"100 T nm": 1.1, "1000 T nm": 21.0}, "r²SCAN with spin–orbit coupling": {"100 T nm": 1.4, "1000 T nm": 20.0}}, "in_r²SCAN_at_100_T_nm": {"field along x": {"current along x": 2.4, "current along y": 5.2, "current along z": 3.5}, "field along y": {"current along x": 5.2, "current along y": 2.5, "current along z": 3.5}, "field along z": {"current along x": 3.5, "current along y": 3.5, "current along z": 1.0}}}, "Fermi_surface": {"r²SCAN": {"rho_lambda_1e-16_ohm_m2": {"along a": 16.8, "along c": 11.8, "mean": 14.7}, "mean_speed_1e5_m_s": 2.53, "ballistic_conductance_1e15_S_m2": {"(0001)": 0.563, "(10-10)": 0.452, "(11-20)": 0.458, "(10-11)": 0.503}}, "PBEsol": {"rho_lambda_1e-16_ohm_m2": {"along a": 16.6, "along c": 11.8, "mean": 14.6}, "mean_speed_1e5_m_s": 2.38, "ballistic_conductance_1e15_S_m2": {"(0001)": 0.567, "(10-10)": 0.457, "(11-20)": 0.463, "(10-11)": 0.508}}, "LAK": {"rho_lambda_1e-16_ohm_m2": {"along a": 17.0, "along c": 12.0, "mean": 14.9}, "mean_speed_1e5_m_s": 2.6, "ballistic_conductance_1e15_S_m2": {"(0001)": 0.556, "(10-10)": 0.446, "(11-20)": 0.453, "(10-11)": 0.496}}, "HSE06": {"rho_lambda_1e-16_ohm_m2": {"along a": 17.7, "along c": 13.7, "mean": 16.1}, "mean_speed_1e5_m_s": 3.23, "ballistic_conductance_1e15_S_m2": {"(0001)": 0.505, "(10-10)": 0.422, "(11-20)": 0.436, "(10-11)": 0.461}}, "r²SCAN with spin–orbit coupling": {"rho_lambda_1e-16_ohm_m2": {"along a": 18.6, "along c": 13.3, "mean": 16.4}, "mean_speed_1e5_m_s": 2.3, "ballistic_conductance_1e15_S_m2": {"(0001)": 0.489, "(10-10)": 0.406, "(11-20)": 0.409, "(10-11)": 0.454}}}, "at_0_K": {"Hall_coefficient_1e-10_m3_C": {"r²SCAN": {"equal_mean_free_paths": {"field along a": 2.76, "field along c": -1.36, "mean": 1.39}, "equal_relaxation_times": {"field along a": -0.163, "field along c": -2.85, "mean": -1.06}}}, "largest_change_of_a_component_with_finer_meshes_and_sheets_in_r²SCAN": {"equal_mean_free_paths": {"1e-10_m3_C": 0.006, "percent_of_the_largest_component": 0.2}, "equal_relaxation_times": {"1e-10_m3_C": 0.005, "percent_of_the_largest_component": 0.2}}}, "copper_calculated_likewise": {"Hall_coefficient_at_295_K_1e-10_m3_C": {"with_the_phonons'_scattering": {"r²SCAN": -0.399, "PBEsol": -0.389, "RPBE": -0.477}, "equal_mean_free_paths": {"r²SCAN": -0.357, "PBEsol": -0.358, "LAK": -0.35, "HSE06": -0.375}, "equal_relaxation_times": {"r²SCAN": -0.452, "PBEsol": -0.453, "LAK": -0.444, "HSE06": -0.472}}, "transverse_magnetoresistance_at_100_T_nm_percent": {"r²SCAN": 0.027, "PBEsol": 0.027, "LAK": 0.027, "HSE06": 0.028}}, "structure_in_r²SCAN": {"conventional_cell": {"lengths_A": [5.1421, 5.1421, 8.5708], "angles_deg": [90.0, 90.0, 120.0]}, "primitive_vectors_A": [[5.1421, 0.0, 0.0], [-2.5711, 4.4532, 0.0], [0.0, 0.0, 8.5708]], "fractional_sites": [["Zr", 0.3333, 0.6667, 0.0677], ["Zr", 0.6667, 0.3333, 0.5677], ["Zr", 0.6667, 0.3333, 0.9323], ["Zr", 0.3333, 0.6667, 0.4323], ["Ru", 0.0, 0.0, 0.0], ["Ru", 0.0, 0.0, 0.5], ["Ru", 0.8285, 0.6569, 0.25], ["Ru", 0.3431, 0.1715, 0.25], ["Ru", 0.8285, 0.1715, 0.25], ["Ru", 0.1715, 0.3431, 0.75], ["Ru", 0.6569, 0.8285, 0.75], ["Ru", 0.1715, 0.8285, 0.75]]}, "notes_on_the_results": {"doubts": ["In HSE06 the program warned of a possible lower state, with a gap or unpaired spins, though true metals can get that warning too. None was searched for.", "The mean Hall coefficient's sign depends on the scattering: r²SCAN's for equal paths is the opposite of that for equal times, and so may be wrong.", "In r²SCAN its bands' parts of the mean Hall coefficient for equal paths nearly cancel, so unequal scattering could change even its sign.", "In r²SCAN the Hall tensor's terms change sharply with energy, which our row of energies may not resolve, so at 295 K it may be 10% off or more."]}, "run_times": ["r²SCAN relaxation of the crystal, with a search for lower electronic states, in our DFT code (12 atoms): 396 s on 16 vCPUs (Intel Xeon).", "r²SCAN Fermi sheets at 295 K, with their orbits in a magnetic field, in our DFT code, in which at least one calculation stopped for want of memory: 87 s on 16 vCPUs (Intel Xeon).", "r²SCAN Fermi sheets at 295 K, with their orbits in a magnetic field, in our DFT code (12 atoms): 212 s on 16 vCPUs (Intel Xeon).", "r²SCAN Fermi sheets at 0 K, with their orbits in a magnetic field, in our DFT code, 2 runs (12 atoms): 45 to 82 s each on 16 vCPUs (AMD EPYC, Intel Xeon).", "PBEsol Fermi sheets at 295 K, with their orbits in a magnetic field, in our DFT code, in which at least one calculation stopped for want of memory: 66 s on 16 vCPUs (Intel Xeon).", "PBEsol Fermi sheets at 295 K, with their orbits in a magnetic field, in our DFT code (12 atoms): 57 s on 16 vCPUs (AMD EPYC).", "LAK Fermi sheets at 295 K, with their orbits in a magnetic field, in our DFT code, in which at least one calculation stopped for want of memory: 191 s on 16 vCPUs (Intel Xeon).", "LAK Fermi sheets at 295 K, with their orbits in a magnetic field, in our DFT code (12 atoms): 232 s on 16 vCPUs (Intel Xeon).", "HSE06 Fermi sheets at 295 K, with their orbits in a magnetic field, in our DFT code, in which at least one calculation stopped for want of memory: 212 s on 16 vCPUs (Intel Xeon).", "HSE06 Fermi sheets at 295 K, with their orbits in a magnetic field, in our DFT code (12 atoms): 219 s on 16 vCPUs (Intel Xeon).", "r²SCAN with spin–orbit coupling Fermi sheets at 295 K, with their orbits in a magnetic field, in our DFT code, in which at least one calculation stopped for want of memory: 379 s on 16 vCPUs (Intel Xeon).", "r²SCAN with spin–orbit coupling Fermi sheets at 295 K, with their orbits in a magnetic field, in our DFT code (12 atoms): 99 s on 16 vCPUs (AMD EPYC).", "r²SCAN Fermi sheets at 295 K, for the sum over their triangles, in our DFT code (12 atoms): 519 s on 16 vCPUs (AMD EPYC).", "PBEsol Fermi sheets at 295 K, for the sum over their triangles, in our DFT code (12 atoms): 282 s on 16 vCPUs (AMD EPYC).", "LAK Fermi sheets at 295 K, for the sum over their triangles, in our DFT code (12 atoms): 379 s on 16 vCPUs (Intel Xeon).", "HSE06 Fermi sheets at 295 K, for the sum over their triangles, in our DFT code (12 atoms): 498 s on 16 vCPUs (Intel Xeon).", "r²SCAN with spin–orbit coupling Fermi sheets at 295 K, for the sum over their triangles, in our DFT code, in which at least one calculation stopped for want of memory: 149 s on 16 vCPUs (Intel Xeon).", "r²SCAN with spin–orbit coupling Fermi sheets at 295 K, for the sum over their triangles, in our DFT code (12 atoms): 1,527 s on 32 vCPUs (Intel Xeon)."]}